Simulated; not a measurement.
{"formula": "Ca3PtAl3Ge2", "space_group": "P-62m", "property": "optical response and colour of a metal", "method": {"name": "r²SCAN", "program": "dft", "known_error": "In our tests on 21 metals, its reflectance near 633 nm missed the measured one by 4 percentage points in the median, but by 19 to 28 in copper, TiN and AuAl₂, and in an earlier test by 38 in VN."}, "notes": ["The spectrum is that of independent particles, without local fields or spin–orbit coupling. The free electrons' damping isn't calculated, but taken as 0.1 eV. The transitions between bands are smeared by 0.1 eV, and their lifetimes, which would smooth peaks and dips, are left out.", "A reflectance is a flat surface's at normal incidence, and the colour is that of its mirror reflection in daylight. They and ε are means over polarisations. The film is free-standing and has that mean ε, and the sunlight is AM1.5G. The sphere is far smaller than the wavelength, and a value for a range is a mean over photon energy. The dip is the lowest clear local minimum from 390 to 750 nm, and its place is only rough.", "The lowest plasmon is taken as the first energy at which ε₁ rises through zero with an ε₂ under 2, or under 5 if that zero is sharp. The strongest peak of energy loss can lie far higher. Over 8 eV ε₁ often grazes zero, so the plasmon can be many eV wide, and another zero could have counted. Its energy hasn't been tested against measurement."], "values": {"unscreened_plasma_energy_of_free_electrons_eV": 3.31, "least_unscreened_plasma_energy_over_polarisations_eV": 2.9, "polarisation_of_plasmon_and_onset": "across c", "lowest_plasmon_eV": 14.22, "interband_onset_eV": null, "reflectance_percent": {"450 nm": 43, "550 nm": 53, "633 nm": 49, "650 nm": 49}, "permittivity_at_633_nm": {"ε1": 6.8, "ε2": 19}, "dip_in_reflectance": {"wavelength_nm": 450, "reflectance_percent": 43}, "interband_ε2": {"0.5 eV": 9.7, "0.75 eV": 7.3, "1 eV": 7.7, "1.25 eV": 16, "1.5 eV": 27, "2 eV": 19, "3 eV": 17, "5 eV": 7.5}, "colour_CIELAB": {"L*": 78, "a*": -8, "b*": 6, "C*": 10}, "sunlight_absorbed_by_an_opaque_piece_percent": 50, "daylight_through_a_10_nm_film_percent": 21, "width_of_hyperbolic_range_eV": 0.0, "absorption_of_a_small_sphere_in_water_um2_per_um3": {"400 to 700 nm": 14, "700 to 1350 nm": 3.4}, "mean_interband_ε2_from_800_to_2500_nm": 13}, "structure": {"cell": {"a": 6.96, "c": 4.338}, "sites": [["Ca", "3f", 0.4254, 0, 0], ["Pt", "1a", 0, 0, 0], ["Al", "3g", 0.7699, 0, 0.5], ["Ge", "2d", "1/3", "2/3", 0.5]], "relaxed_in": "r²SCAN", "starting_structure": "a calculated one from the Open Quantum Materials Database"}, "ground_state": {"method": "r²SCAN", "program": "dft", "energy_above_hull_meV_per_atom": 6, "magnetic_order": "none"}, "notes_on_the_results": {"notes": ["The free electrons' plasma energy is 3.31 eV (3.5 across c and 2.9 along c). The plasmon is given for light polarised across c, where the crystal conducts best. That polarisation's ε₁ first rises through zero at 0.72 eV, but with an ε₂ of 9.8 that is too damped to count as a plasmon. The lowest zero that is sharp, or has little loss, is the plasmon at 14.22 eV.", "Up to 8 eV, the mean ε₂ of the transitions between bands has local peaks of 11 at 0.6 eV, 30 at 1.6 eV, 23 at 2.3 eV and 17 at 3.0 eV. For light polarised across c, the ε₂ of the transitions between bands is already over 1 at 0.3 eV, the lowest energy that is looked at, so no onset is given. A clear window, in which it stays under 1 just above the plasmon, is looked for only where the plasmon lies under 5 eV.", "At 633 nm, depending on the polarisation, it reflects 48% across c and 51% along c, a contrast of 3 points.", "Between 0.5 and 5 eV, a small sphere of it in water absorbs with its most prominent peak at 2.67 eV, where its cross-section for each volume is 22 μm² per μm³ and ε is −1.5 + 9.4i for the polarisation that absorbs most. By 5 eV that cross-section has risen further, to 76. The sphere's plasmon needs ε₁ near −3.5 and a small ε₂.", "From 3.01 eV to 4.58 eV, ε₁ is negative for one polarisation and positive for another, and that is the widest of several such stretches. But to count as hyperbolic it has to be larger in size than ε₂ in both, and no such range is 0.05 eV wide. Within that stretch it comes nearest at 3.67 eV, where ε is −5.6 + 11i across c and 4.0 + 7.9i along c."]}, "run_times": {"this_property": ["r²SCAN single point with independent-particle optics (9 atoms, 490 k-points, 73 empty bands, k·p interpolation between the k-points): 32 min on 4 vCPUs (AMD EPYC)."]}}